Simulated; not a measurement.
{"material": "PtTe on BP(001)", "family": "metallic compounds on III–V and II–VI semiconductors", "design": {"semiconductor": "BP", "face": "(001)", "contact": "PtTe"}, "name": "PtTe on BP(001)", "semiconductor": "BP", "semiconductor_face": "(001)", "contact": "PtTe", "contact_structure": "relaxed from COD 8104022", "contact_space_group": "R-3m", "spin": "none, so any magnetic order is left out", "terminating_element": null, "segregated_element": null, "method": "Periodic cells of alternating semiconductor and contact, each with two interfaces and its own orientation of the contact, which takes the strain. The learned potential PET-MAD chose each cell's endings and arrangement. Our DFT code then relaxed all but the semiconductor's middle in r²SCAN (PAW, 480 eV). A barrier joins r²SCAN's Fermi level to the bulk's HSE06 band edges through the electrostatic potential in that middle, with spin–orbit coupling in the valence edge. It and the interface energy are means of the cell's two interfaces. The interface energy is against the bulk semiconductor and the strained contact, whose strain energy is the learned potential's, at the chemical potentials given, and against the pure element for any added atoms. A relaxation has settled once its forces are under 0.12 eV/Å and the next step promises under 0.03 eV, or once they are under 0.35 eV/Å and two steps have gained under 0.03 eV.", "check_against_measurements": {"summary": "This method failed its comparison with measurements on such contacts. Against 47 published barriers of cleanly laid contacts on III–V crystals, nearly all pure metals and two on an antimony-covered face, it was 0.30 eV off (root mean square), and 0.19 eV too low on average. The difference between two contacts on one crystal was 0.22 eV off, which is worse than the 0.17 eV of predicting none, though the difference between two semiconductors under one metal did beat that. These compounds, the ordered alloys and interface energies are unchecked. So these values are this method's, and aren't known to be a real contact's.", "properties": {}}, "notes": ["with one cell, the barrier is that of the arrangement found, and another search could give a different one", "every interface is clean and at 0 K; the search lets the outer 3 to 4 Å of each crystal mix, which for a reactive metal can take up most or all of the contact, as that may be only 11 Å thick", "the search is short and can miss the lowest arrangement, and the barriers have no image lowering or band bending", "the k-mesh is shifted to leave out the zone's centre, so states at a band's very edge aren't sampled; a negative barrier means that the Fermi level lies in the band, and its size is rough", "VASP supplied the band edges' small steps from the k-mesh to the true extrema, and the spin–orbit shift"], "caution": "Some of these results are doubtful; see the notes after them.", "electron_barrier_eV": 1.28, "hole_barrier_eV": 0.67, "hse06_band_gap_eV": 1.95, "interface_energy_J_per_m2": 0.39, "values_are": "means over the cells", "cells_without_a_result": 0, "barrier_standard_error_eV": 0.14, "barrier_standard_error_is": "from the 0.14 eV by which such a contact's cells usually scatter", "chemical_potentials_against_the_elements_eV": {"B": -0.48, "P": -0.48, "Pt": -0.38, "Te": -0.38}, "cells": [{"contact_face": "(0001)", "contact_strains_percent": [-3.3, -7.0], "area_angstrom2": 61.6, "formula": "B60P67Pt21Te20", "electron_barrier_eV": 1.28, "hole_barrier_eV": 0.67, "interface_energy_J_per_m2": 0.39, "rough_electron_barriers_at_the_semiconductors_upper_and_lower_faces_from_the_field_in_its_middle_eV": [1.14, 1.42], "k_mesh": [4, 4, 1], "largest_force_eV_per_angstrom": 0.104, "relaxation_settled": true, "thickest_mixed_layer_angstrom": 0.0, "contact_atoms": 41, "contact_atoms_over_3.6_angstrom_from_the_semiconductors": 24, "structure_from_the_learned_potential": {"lattice_angstrom": [[-6.409, 0.0, 0.0], [-3.205, -9.614, 0.0], [2.407, -1.842, 40.66]], "species": ["Te", "Te", "Te", "Te", "Te", "Pt", "Pt", "Pt", "Pt", "Pt", "P", "P", "P", "P", "P", "P", "B", "B", "B", "B", "B", "B", "P", "P", "P", "P", "P", "P", "B", "B", "B", "B", "B", "B", "P", "P", "P", "P", "P", "P", "B", "B", "B", "B", "B", "B", "P", "P", "P", "P", "P", "P", "B", "B", "B", "B", "B", "B", "P", "P", "P", "P", "P", "P", "B", "B", "B", "B", "B", "B", "P", "P", "P", "P", "P", "P", "B", "B", "B", "B", "B", "B", "P", "P", "P", "P", "P", "P", "B", "B", "B", "B", "B", "B", "P", "P", "P", "P", "P", "P", "B", "B", "B", "B", "B", "B", "P", "P", "P", "P", "P", "P", "B", "B", "B", "B", "B", "B", "P", "P", "P", "P", "P", "P", "B", "B", "B", "B", "B", "B", "P", "P", "P", "P", "P", "P", "P", "Pt", "Pt", "Pt", "Pt", "Pt", "Pt", "Te", "Te", "Te", "Te", "Te", "Te", "Te", "Te", "Te", "Te", "Pt", "Pt", "Pt", "Pt", "Pt", "Pt", "Pt", "Pt", "Pt", "Pt", "Te", "Te", "Te", "Te", "Te"], "cartesian_positions_angstrom": [[-5.336, -6.702, -13.967], [-5.335, -2.909, -13.968], [-8.928, -8.677, -13.219], [-2.521, -0.93, -13.216], [-2.555, -4.805, -13.046], [-7.332, -6.72, -12.325], [-7.333, -2.888, -12.326], [-5.08, -4.806, -11.94], [-4.95, -8.404, -11.856], [-4.953, -1.206, -11.856], [-4.821, -6.552, -10.361], [-4.82, -3.061, -10.362], [-7.986, -7.042, -10.166], [-1.576, -2.57, -10.167], [-8.022, -9.379, -10.029], [-1.613, -0.233, -10.028], [-3.221, -6.498, -9.186], [-3.22, -3.113, -9.188], [-6.381, -6.518, -9.128], [-6.381, -3.094, -9.128], [-3.21, -9.606, -8.941], [-3.21, -0.007, -8.941], [-3.175, -4.805, -8.107], [-6.43, -4.806, -8.08], [-3.245, -1.621, -7.88], [-3.245, -7.992, -7.881], [-6.367, -8.01, -7.862], [-6.365, -1.603, -7.862], [-4.802, -4.807, -6.917], [-8.011, -4.805, -6.892], [-1.602, -1.615, -6.784], [-8.012, -7.997, -6.783], [-4.803, -8.002, -6.729], [-4.803, -1.611, -6.729], [-1.604, -3.228, -5.688], [-4.804, -9.623, -5.642], [-4.804, -3.24, -5.682], [-8.009, -9.604, -5.642], [-8.013, -6.383, -5.689], [-4.805, -6.374, -5.682], [-6.409, -6.391, -4.544], [-6.409, -3.222, -4.544], [-3.203, -6.392, -4.542], [-3.203, -3.22, -4.541], [-6.407, -9.611, -4.517], [-3.202, -9.615, -4.517], [-6.409, -4.807, -3.399], [-6.409, -1.602, -3.399], [-3.205, -4.807, -3.399], [-3.205, -1.602, -3.399], [-6.409, -8.012, -3.399], [-3.205, -8.012, -3.399], [-4.807, -8.012, -2.266], [-4.807, -4.807, -2.266], [-8.012, -8.012, -2.266], [-1.602, -4.807, -2.266], [-1.602, -1.602, -2.266], [-4.807, -1.602, -2.266], [-4.807, -6.409, -1.133], [-4.807, -3.205, -1.133], [-8.012, -6.409, -1.133], [-1.602, -3.205, -1.133], [-1.602, 0.0, -1.133], [-4.807, 0.0, -1.133], [0.0, 0.0, 0.0], [-3.205, -6.409, 0.0], [-3.205, 0.0, 0.0], [-6.409, -6.409, 0.0], [-6.409, -3.205, 0.0], [-3.205, -3.205, 0.0], [-3.205, -8.012, 1.133], [-3.205, -4.807, 1.133], [-6.409, -8.012, 1.133], [-6.409, -4.807, 1.133], [-6.409, -1.602, 1.133], [-3.205, -1.602, 1.133], [-4.807, -1.602, 2.266], [-8.012, -8.012, 2.266], [-1.602, -1.602, 2.266], [-4.807, -8.012, 2.266], [-4.807, -4.807, 2.266], [-1.602, -4.807, 2.266], [-8.012, -9.614, 3.399], [-8.012, -6.409, 3.399], [-4.807, -9.614, 3.399], [-4.807, -6.409, 3.399], [-4.807, -3.205, 3.399], [-1.602, -3.205, 3.399], [-3.205, -3.205, 4.536], [-3.205, 0.001, 4.538], [-6.409, -3.205, 4.536], [0.0, 0.0, 4.537], [-3.205, -6.409, 4.534], [-6.409, -6.41, 4.533], [-3.206, -1.603, 5.672], [-6.41, -8.008, 5.673], [-6.409, -1.604, 5.674], [-3.206, -8.008, 5.671], [-3.207, -4.809, 5.669], [-6.41, -4.812, 5.666], [-8.011, -4.815, 6.797], [-4.811, -4.811, 6.804], [-1.605, -1.604, 6.807], [-8.015, -8.007, 6.808], [-4.806, -8.001, 6.809], [-4.806, -1.607, 6.812], [-1.605, -3.221, 7.929], [-4.805, -9.605, 7.933], [-8.012, -9.612, 7.94], [-8.017, -6.406, 7.948], [-4.81, -3.218, 7.944], [-4.808, -6.4, 7.956], [-6.403, -9.607, 9.067], [-6.424, -3.215, 9.071], [-3.197, -3.235, 9.067], [-3.208, -9.608, 9.071], [-6.418, -6.401, 9.086], [-3.204, -6.397, 9.098], [-3.191, -1.628, 10.153], [-6.428, -1.608, 10.192], [-3.201, -8.004, 10.213], [-6.413, -8.003, 10.223], [-6.428, -4.804, 10.229], [-3.195, -4.805, 10.279], [-4.777, -1.636, 11.247], [-1.643, -1.624, 11.339], [-4.788, -7.992, 11.353], [-8.028, -7.991, 11.369], [-4.854, -4.806, 11.379], [-7.971, -4.8, 11.45], [-4.764, -0.058, 12.355], [-4.792, -3.166, 12.435], [-4.955, -9.611, 12.436], [-4.796, -6.409, 12.507], [-1.59, -3.163, 12.581], [-7.963, -6.418, 12.589], [-6.45, -0.422, 13.629], [-6.518, -9.5, 14.106], [-3.273, -3.204, 14.118], [-3.214, -6.106, 14.12], [-6.287, -2.685, 14.168], [-6.312, -6.704, 14.216], [-9.008, -8.611, 15.238], [-5.143, -4.733, 15.6], [-4.609, -1.224, 16.052], [-5.052, -8.438, 16.086], [-1.655, -2.84, 16.261], [-8.091, -6.437, 16.37], [-3.76, -6.634, 19.344], [-6.925, -4.709, 19.395], [-3.767, -2.819, 19.378], [-0.553, -0.856, 19.351], [-6.952, -8.571, 19.364], [-9.136, -8.546, 20.757], [-5.928, -6.653, 20.782], [-2.715, -4.735, 20.762], [-5.952, -2.764, 20.79], [-2.734, -0.893, 20.767], [-4.898, -4.697, 22.319], [-1.721, -2.82, 22.352], [-4.913, -0.836, 22.344], [-4.894, -8.598, 22.326], [-8.094, -6.644, 22.353], [-3.893, -6.64, 23.71], [-7.059, -4.719, 23.752], [-3.907, -2.772, 23.761], [-0.687, -0.897, 23.762], [-7.051, -8.558, 23.759]]}, "structure_relaxed_in_r2scan": {"lattice_angstrom": [[-6.409, 0.0, 0.0], [-3.205, -9.614, 0.0], [2.279, -1.8, 40.669]], "species": ["Te", "Te", "Te", "Te", "Te", "Pt", "Pt", "Pt", "Pt", "Pt", "P", "P", "P", "P", "P", "P", "B", "B", "B", "B", "B", "B", "P", "P", "P", "P", "P", "P", "B", "B", "B", "B", "B", "B", "P", "P", "P", "P", "P", "P", "B", "B", "B", "B", "B", "B", "P", "P", "P", "P", "P", "P", "B", "B", "B", "B", "B", "B", "P", "P", "P", "P", "P", "P", "B", "B", "B", "B", "B", "B", "P", "P", "P", "P", "P", "P", "B", "B", "B", "B", "B", "B", "P", "P", "P", "P", "P", "P", "B", "B", "B", "B", "B", "B", "P", "P", "P", "P", "P", "P", "B", "B", "B", "B", "B", "B", "P", "P", "P", "P", "P", "P", "B", "B", "B", "B", "B", "B", "P", "P", "P", "P", "P", "P", "B", "B", "B", "B", "B", "B", "P", "P", "P", "P", "P", "P", "P", "Pt", "Pt", "Pt", "Pt", "Pt", "Pt", "Te", "Te", "Te", "Te", "Te", "Te", "Te", "Te", "Te", "Te", "Pt", "Pt", "Pt", "Pt", "Pt", "Pt", "Pt", "Pt", "Pt", "Pt", "Te", "Te", "Te", "Te", "Te"], "cartesian_positions_angstrom": [[-5.334, -6.724, -13.908], [-5.345, -2.897, -13.92], [-8.908, -8.668, -13.217], [-2.477, -0.949, -13.214], [-2.532, -4.812, -13.137], [-7.364, -6.699, -12.335], [-7.364, -2.923, -12.334], [-5.032, -4.809, -11.953], [-4.942, -8.417, -11.832], [-4.928, -1.193, -11.849], [-4.82, -6.546, -10.358], [-4.815, -3.065, -10.363], [-7.988, -7.026, -10.17], [-1.579, -2.589, -10.17], [-8.038, -9.379, -10.021], [-1.633, -0.235, -10.015], [-3.218, -6.495, -9.192], [-3.218, -3.12, -9.19], [-6.38, -6.509, -9.132], [-6.378, -3.101, -9.134], [-3.223, -9.612, -8.938], [-3.224, -0.003, -8.935], [-3.173, -4.808, -8.102], [-6.427, -4.806, -8.076], [-3.251, -1.618, -7.885], [-3.25, -7.997, -7.886], [-6.373, -8.011, -7.863], [-6.373, -1.602, -7.863], [-4.8, -4.806, -6.917], [-8.012, -4.806, -6.89], [-1.61, -1.618, -6.784], [-8.018, -7.996, -6.785], [-4.807, -8.002, -6.732], [-4.808, -1.612, -6.731], [-1.606, -3.229, -5.69], [-4.807, -9.624, -5.645], [-4.806, -3.238, -5.682], [-8.012, -9.604, -5.644], [-8.014, -6.385, -5.69], [-4.806, -6.376, -5.683], [-6.411, -6.391, -4.544], [-6.412, -3.222, -4.543], [-3.204, -6.393, -4.542], [-3.204, -3.221, -4.541], [-6.41, -9.612, -4.518], [-3.205, -9.616, -4.518], [-6.409, -4.807, -3.399], [-6.409, -1.602, -3.399], [-3.205, -4.807, -3.399], [-3.205, -1.602, -3.399], [-6.409, -8.012, -3.399], [-3.205, -8.012, -3.399], [-4.807, -8.012, -2.266], [-4.807, -4.807, -2.266], [-8.012, -8.012, -2.266], [-1.602, -4.807, -2.266], [-1.602, -1.602, -2.266], [-4.807, -1.602, -2.266], [-4.807, -6.409, -1.133], [-4.807, -3.205, -1.133], [-8.012, -6.409, -1.133], [-1.602, -3.205, -1.133], [-1.602, 0.0, -1.133], [-4.807, 0.0, -1.133], [0.0, 0.0, 0.0], [-3.205, -6.409, 0.0], [-3.205, 0.0, 0.0], [-6.409, -6.409, 0.0], [-6.409, -3.205, 0.0], [-3.205, -3.205, 0.0], [-3.205, -8.012, 1.133], [-3.205, -4.807, 1.133], [-6.409, -8.012, 1.133], [-6.409, -4.807, 1.133], [-6.409, -1.602, 1.133], [-3.205, -1.602, 1.133], [-4.807, -1.602, 2.266], [-8.012, -8.012, 2.266], [-1.602, -1.602, 2.266], [-4.807, -8.012, 2.266], [-4.807, -4.807, 2.266], [-1.602, -4.807, 2.266], [-8.012, -9.614, 3.399], [-8.012, -6.409, 3.399], [-4.807, -9.614, 3.399], [-4.807, -6.409, 3.399], [-4.807, -3.205, 3.399], [-1.602, -3.205, 3.399], [-3.204, -3.204, 4.535], [-3.204, 0.002, 4.538], [-6.408, -3.206, 4.536], [0.0, 0.0, 4.538], [-3.204, -6.409, 4.533], [-6.408, -6.411, 4.532], [-3.204, -1.602, 5.669], [-6.407, -8.006, 5.672], [-6.407, -1.604, 5.671], [-3.202, -8.008, 5.669], [-3.205, -4.81, 5.666], [-6.407, -4.813, 5.664], [-8.008, -4.815, 6.795], [-4.807, -4.81, 6.803], [-1.603, -1.604, 6.805], [-8.011, -8.007, 6.808], [-4.802, -8.0, 6.807], [-4.802, -1.605, 6.81], [-1.602, -3.222, 7.923], [-4.801, -9.602, 7.929], [-8.005, -9.61, 7.937], [-8.012, -6.405, 7.946], [-4.807, -3.217, 7.939], [-4.803, -6.399, 7.953], [-6.395, -9.603, 9.067], [-6.421, -3.213, 9.062], [-3.193, -3.238, 9.063], [-3.202, -9.605, 9.063], [-6.414, -6.399, 9.083], [-3.197, -6.396, 9.098], [-3.18, -1.629, 10.143], [-6.42, -1.602, 10.173], [-3.191, -8.007, 10.209], [-6.406, -7.998, 10.221], [-6.428, -4.798, 10.219], [-3.194, -4.804, 10.276], [-4.776, -1.63, 11.225], [-1.619, -1.62, 11.327], [-4.775, -7.984, 11.348], [-8.017, -7.991, 11.369], [-4.86, -4.808, 11.374], [-7.972, -4.801, 11.441], [-4.736, -0.07, 12.346], [-4.789, -3.156, 12.403], [-4.934, -9.612, 12.416], [-4.81, -6.409, 12.5], [-1.569, -3.156, 12.57], [-7.973, -6.417, 12.577], [-6.422, -0.409, 13.614], [-6.475, -9.587, 14.106], [-3.273, -3.116, 14.071], [-3.222, -6.082, 14.089], [-6.263, -2.67, 14.155], [-6.343, -6.739, 14.208], [-9.044, -8.554, 15.22], [-5.188, -4.736, 15.549], [-4.679, -1.137, 16.07], [-5.066, -8.44, 16.036], [-1.694, -2.724, 16.209], [-8.14, -6.392, 16.366], [-3.762, -6.641, 19.396], [-6.906, -4.705, 19.466], [-3.766, -2.84, 19.429], [-0.559, -0.861, 19.434], [-6.953, -8.594, 19.444], [-9.141, -8.541, 20.798], [-5.917, -6.662, 20.826], [-2.707, -4.745, 20.793], [-5.928, -2.75, 20.844], [-2.737, -0.911, 20.812], [-4.914, -4.716, 22.392], [-1.733, -2.853, 22.427], [-4.927, -0.834, 22.444], [-4.928, -8.629, 22.411], [-8.117, -6.66, 22.427], [-3.921, -6.664, 23.744], [-7.065, -4.741, 23.815], [-3.923, -2.778, 23.793], [-0.707, -0.927, 23.813], [-7.068, -8.545, 23.838]]}}], "notes_on_the_results": {"notes": ["in cell 1 the two interfaces together are rich in the semiconductor's anions, as the search could choose among a face's endings and add atoms; a real contact with fewer to draw on could have another barrier", "the chemical potentials given are in the middle of the range that the two crystals allow; the search could add or remove atoms at those, as if from a reservoir, and the interface energy includes what that gained; had the two crystals been their only source, with pure elements left over, the same cells would give about 0.9 J/m², or less if those elements reacted in turn"]}, "run_times": ["structure search with the learned potential PET-MAD (168 atoms): 830 s on 16 vCPUs (AMD EPYC).", "r²SCAN relaxation in our DFT code (168 atoms): 140 s on 16 vCPUs (AMD EPYC).", "r²SCAN single point in our DFT code (168 atoms): 438 s on 16 vCPUs (AMD EPYC)."]}